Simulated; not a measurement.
{"formula": "C14H12BrNO", "space_group": "P-1", "property": "spin–orbit splittings at the band edges", "method": {"name": "r²SCAN with spin–orbit coupling", "program": "dft", "known_error": "In our tests on 11 semiconductors with no atom heavier than tellurium, r²SCAN's split-off energies were typically 5% under the measured ones (in Carrier and Wei, arXiv:cond-mat/0403409), while its gaps are usually too narrow, and its spin splittings have had only one test against measurement (Sakano et al., arXiv:1205.3005)."}, "notes": ["The bands, and so the gap, were made self-consistent with spin–orbit coupling, with no atom moved.", "The crystal has an inversion, which with time reversal keeps every level twofold, so no band's spins are split.", "Coordinates of k are in the reciprocal axes of the conventional cell.", "The remaining notes are on the crystal's structure and ground state.", "In a crystal of molecules, the gap in r²SCAN+rVV10 was typically 35 to 45% narrower than by G₀W₀ in our tests."], "structure": {"cell": {"a": 5.601, "b": 7.244, "c": 14.146, "alpha": 99.37, "beta": 91.84, "gamma": 95.56}, "sites": [["C", "2i", 0.0021, 0.266, 0.0785], ["C", "2i", 0.0292, 0.7936, 0.3028], ["C", "2i", 0.0302, 0.7164, 0.7493], ["C", "2i", 0.0549, 0.2581, 0.9061], ["C", "2i", 0.0764, 0.8104, 0.4008], ["C", "2i", 0.101, 0.3171, 0.1731], ["C", "2i", 0.0999, 0.2511, 0.5409], ["C", "2i", 0.1963, 0.2848, 0.7379], ["C", "2i", 0.2357, 0.8195, 0.9351], ["C", "2i", 0.2533, 0.3099, 0.8422], ["C", "2i", 0.2636, 0.8032, 0.7647], ["C", "2i", 0.3248, 0.3283, 0.581], ["C", "2i", 0.3664, 0.855, 0.8568], ["C", "2i", 0.3727, 0.3443, 0.6788], ["H", "2i", -0.002, 0.1067, 0.8843], ["H", "2i", 0.0486, 0.3277, 0.3226], ["H", "2i", 0.1015, 0.6681, 0.1083], ["H", "2i", 0.0607, 0.2365, 0.4644], ["H", "2i", 0.169, 0.842, 0.2588], ["H", "2i", 0.2509, 0.8717, 0.4323], ["H", "2i", 0.2827, 0.3858, 0.1841], ["H", "2i", 0.306, 0.3692, 0.0179], ["H", "2i", 0.321, 0.8562, 1.0064], ["H", "2i", 0.4632, 0.375, 0.5359], ["H", "2i", 0.4526, 0.5968, 0.2894], ["H", "2i", 0.4506, 0.0795, 0.132], ["O", "2i", 0.4538, 0.3717, 0.8772], ["N", "2i", 0.139, 0.3009, 0.0042], ["Br", "2i", 0.4435, 0.8462, 0.657]], "relaxed_in": "r²SCAN+rVV10", "starting_structure": "a measured one from the Crystallography Open Database"}, "values": {"r²SCAN_gap_without_the_coupling_eV": 2.01, "r²SCAN_gap_with_the_coupling_eV": 2.01, "valence_top_at": "near k = (0.5, −0.33, 0.17)", "conduction_bottom_at": "near k = (0.5, −0.42, 0.5)", "valence_spin_splitting_meV": 0, "valence_spin_splitting_coefficient_α_eV_Å": 0, "conduction_spin_splitting_meV": 0, "conduction_spin_splitting_coefficient_α_eV_Å": 0}, "ground_state": {"method": "r²SCAN+rVV10", "program": "dft", "energy_above_hull_meV_per_atom": 232, "magnetic_order": "none"}, "notes_on_the_results": {"notes": ["Without the coupling, neither edge is a threefold level that lies clear of the other bands, so no split-off energy is given.", "The remaining notes are on the crystal's structure and ground state.", "Its volume ends 7% smaller than in the measured structure from which it began. The calculation leaves out thermal and zero-point expansion."]}, "run_times": {"this_property": ["r²SCAN single point, 2 runs (58 atoms): 10 s (24 k-points) and 19 s (80 k-points) on 16 vCPUs.", "r²SCAN single point with band energies, 2 runs (58 atoms, 24 k-points): 14 s (bands at 23 k-points) and 17 s (bands at 54 k-points) on 16 vCPUs (AMD EPYC).", "r²SCAN+SOC single point with band energies (58 atoms, 24 k-points, with a search for the band edges over many further k-points): 23 s on 16 vCPUs (AMD EPYC).", "Together these used 22 vCPU-minutes."]}}